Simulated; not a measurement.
{"formula": "In7IrVO8", "space_group": "F-43m", "property": "relaxed structure and formation energy", "method": {"name": "r²SCAN", "program": "dft", "known_error": "On oxides and halides in our tests, it missed measured formation enthalpies by 0.07 eV per atom and volumes by 1% on average. Its competing phases and elements may have used one too. Put on one zero, their energies agreed within 0.13 meV per atom in nine of ten, but about one magnetic run in fifty ended in another state."}, "notes": ["A learned potential took the relaxation's first steps, and DFT finished it. No distortion of lower symmetry was looked for, except any that an order of spins or orbitals brings, so the crystal may be unstable against one.", "The values with spin–orbit coupling rest on a further run, with no atom moved and the spins started along c. All the others leave it out.", "The hull is built from a list of measured and predicted phases of these elements, in the same method. Most of those were relaxed by a learned potential and then loosely by DFT, which in a few left the potential's cell as it was.", "In our tests the cohesive energies of 22 transition metals missed by 0.4 eV per atom on average, and a compound carries its elements' errors in proportion.", "A label such as In1 counts that element's sites, in the structure's order.", "Our list of phases has no other structure of this formula, so none was compared.", "Its gap is called direct or indirect in the zone of the magnetic cell, which is twice as large as the crystal's primitive cell and folds its bands.", "r²SCAN can choose the wrong magnetic order, or give one to a crystal that really has none."], "caution": "Some of these results are doubtful; see the notes after them.", "values": {"formation_energy_eV_per_atom": -1.639, "energy_above_hull_meV_per_atom": 0, "cohesive_energy_eV_per_atom": 4.66, "band_gap_eV": 0.2, "gap_is_direct": false, "least_direct_gap_eV": 0.23, "density_g_per_cm3": 7.38, "volume_Å3_per_atom": 15.54, "magnetic_order": "antiferromagnetic", "kind_of_order_is_decided_in_this_method": false, "net_moment_μB_per_formula_unit": 0.0, "formation_energy_with_spin_orbit_eV_per_atom": -1.634, "band_gap_with_spin_orbit_eV": 0.2, "dimensions_of_bonding": 3, "is_polar": false, "nearest_neighbours_Å": {"V–O": 1.8, "In–O": 2.11, "In–Ir": 2.56}, "neighbours": {"In1": "4 O at 2.11 Å [InO₄ tetrahedron]", "In2": "4 O (2 at 2.23 and 2 at 2.37 Å) and 1 Ir at 2.56 Å [InO₄, all to one side, with angles of 76, 114 and 128°]", "Ir": "6 In at 2.56 Å [octahedron]", "V": "4 O at 1.80 Å [VO₄ tetrahedron]", "O1": "1 V at 1.80 Å and 3 In at 2.37 Å", "O2": "4 In (1 at 2.11 and 3 at 2.23 Å)"}, "shortest_distances_of_other_pairs_Å": {"In–In": 3.59, "In–V": 3.6}, "lowest_mixture_of_other_formulas": [{"formula": "In2O3", "space_group": "Ia-3", "share_of_atoms": 0.621, "formation_energy_eV_per_atom": -1.851, "structure_is_from": "the Materials Project"}, {"formula": "IrIn3", "space_group": "Pnma", "share_of_atoms": 0.183, "formation_energy_eV_per_atom": -0.269, "structure_is_from": "the Materials Project"}, {"formula": "V3O5", "space_group": "C2/c", "share_of_atoms": 0.157, "formation_energy_eV_per_atom": -2.672, "structure_is_from": "the Materials Project"}, {"formula": "IrIn2", "space_group": "Fm-3m", "share_of_atoms": 0.039, "formation_energy_eV_per_atom": -0.282, "structure_is_from": "Alexandria"}], "energy_above_that_mixture_meV_per_atom": -10}, "structure": {"cell": {"a": 10.186}, "sites": [["In", "4a", 0, 0, 0], ["In", "24g", 0.5009, 0.25, 0.25], ["Ir", "4c", 0.25, 0.25, 0.25], ["V", "4b", 0.5, 0.5, 0.5], ["O", "16e", 0.6023, 0.6023, 0.6023], ["O", "16e", 0.8801, 0.8801, 0.8801]], "relaxed_in": "r²SCAN", "before_relaxation": {"source": "a calculated one from the Open Quantum Materials Database", "space_group": "F-43m", "cell": {"a": 10.245}, "sites": [["In", "4a", 0, 0, 0], ["In", "24g", 0.5006, 0.25, 0.25], ["Ir", "4c", 0.25, 0.25, 0.25], ["V", "4b", 0.5, 0.5, 0.5], ["O", "16e", 0.6037, 0.6037, 0.6037], ["O", "16e", 0.8803, 0.8803, 0.8803]]}}, "notes_on_the_results": {"notes": ["Through its 4 O, In1 shares corners with 12 In (In–O–In 112°). Through its 4 O, In2 shares edges with 4 In, and corners with 2 In (In–O–In 112°) and 2 V. Through its 4 O, V shares corners with 12 In. That count leaves out Ir.", "The formation energy is relative to tetragonal In, fcc Ir, bcc V and O₂ molecules.", "The relaxed crystal is itself among the listed phases, one from OQMD.", "The magnetic order is undecided, since the orders that were compared may have ended in different structures or states.", "A distortion to a lower symmetry shifts atoms by up to 0.04 Å, which is averaged out in the structure that is given.", "Spin–orbit coupling changes the gap by at most a third, and on average narrows the direct gaps by under a third of the least one, so the bands are taken not to be inverted by it. Its band edges weren't searched for again with spin–orbit coupling, so its gap with that may be too wide.", "Without a U, the gap in r²SCAN of a compound with moments on an open d shell can be several times too narrow."]}, "run_times": {"relaxation_and_ground_state": ["The learned potential PET-OMat, first guess at the structure, which DFT may not use (17 atoms): 14 s on 4 vCPUs (AMD EPYC).", "r²SCAN single point, 9 runs (17 atoms, spin-polarised): from 25 s to 40 s (both of those: 4×4×4 k-mesh, light settings) on 4 vCPUs (AMD EPYC), summing to 4.8 min.", "r²SCAN single point, 2 runs (spin-polarised): 23 s (17 atoms, 7×7×7 k-mesh) and 26 s (34 atoms, 64 k-points, light settings) on 16 vCPUs (AMD EPYC).", "r²SCAN relaxation (17 atoms, 5×5×5 k-mesh, spin-polarised, 5 steps): 55 s on 16 vCPUs (AMD EPYC).", "r²SCAN single point, 8 runs (17 atoms, light settings): from 10 s (5×5×5 k-mesh) to 30 s (128 k-points, spin-polarised) on 4 vCPUs (AMD EPYC), summing to 3.1 min.", "r²SCAN single point, 5 runs (34 atoms, spin-polarised): from 27 s to 58 s (both of those: 64 k-points, light settings) on 16 vCPUs, summing to 3.3 min.", "r²SCAN relaxation, 5 runs (spin-polarised): from 16 s (17 atoms, 5×5×5 k-mesh, 2 steps) to 2.8 min (34 atoms, 32 k-points, 8 steps) on 16 vCPUs (AMD EPYC), summing to 5.3 min.", "r²SCAN single point with band energies, 4 runs (34 atoms, spin-polarised): from 38 s (32 k-points, bands at 12 k-points) to 2.2 min (72 k-points, bands at 73 k-points) on 16 vCPUs (AMD EPYC), summing to 5.1 min.", "r²SCAN+SOC single point with band energies (34 atoms, 32 k-points, bands at 12 k-points): 12 min on 16 vCPUs (Intel Xeon).", "Together these used 8.0 vCPU-hours."]}}